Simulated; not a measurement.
{"formula": "AlSb", "space_group": "F-43m", "property": "an insulator's quasiparticle gap, as photoemission measures it", "method": {"name": "G₀W₀, starting from the crystal as relaxed in r²SCAN+rVV10", "program": "dft", "settings": {"start": "r²SCAN"}, "as_run": ["G₀W₀ from r²SCAN, by the DFT code, on the structure that r²SCAN+rVV10 relaxed in the DFT code, with the screening's full dependence on frequency and without spin–orbit coupling or phonons."], "by_quantity": ["band gap, least direct gap: G₀W₀ from r²SCAN"], "in_general": "One step of many-body perturbation theory corrects a starting functional's band edges for screened exchange and correlation. Excitons, phonons and spin–orbit coupling, which usually lower absorption edges, are left out. Started from r²SCAN it averaged 0.1 eV above 24 simple solids' measured gaps, and started from HSE06 0.3, scattering by 0.2. From r²SCAN, shallow filled d levels left gaps too narrow, by 1.4 eV in CuCl and 0.5 in ZnO, probably partly because our basis is incomplete. The DFT code calculates the quasiparticle levels. Our own scripts extrapolate them in plane waves and k-points, interpolate the corrections onto the crystal's denser bands, and for heavy atoms may estimate spin–orbit coupling from its effect in r²SCAN."}, "notes": ["G₀W₀ from r²SCAN, by the DFT code, on the structure that r²SCAN+rVV10 relaxed in the DFT code, with the screening's full dependence on frequency and without spin–orbit coupling or phonons."], "structure": {"cell": {"a": 6.159}, "sites": [["Al", "4a", 0, 0, 0], ["Sb", "4c", 0.25, 0.25, 0.25]], "relaxed_in": "r²SCAN+rVV10", "starting_structure": "a measured one from the Crystallography Open Database"}, "values": {"band_gap_by_G₀W₀_from_r²SCAN_in_eV": 1.99, "least_direct_gap_by_G₀W₀_from_r²SCAN_in_eV": 2.52, "excess_of_the_least_direct_gap_over_the_band_gap_by_G₀W₀_from_r²SCAN_in_eV": 0.53}, "notes_on_the_results": {"notes": ["Band gap by G₀W₀: 1.99 eV, indirect, from Γ to X. The least direct gap is 2.52 eV, at Γ.", "In r²SCAN without rVV10, G₀W₀'s two edge states lie 1.51 eV apart. With bare exact exchange in place of r²SCAN's exchange and correlation they would lie 6.1 eV apart, so screening takes back 4.1 eV. The quasiparticles' weights Z are 0.78 at the top and 0.79 at the bottom.", "Convergence: 512 k-points, with the screening and the empty bands cut off at 100 eV, give an unconverged 1.84 eV. Extrapolating the mesh, from 128 and 512 points, changes that by +0.01 eV. Extrapolating the basis, by runs with harder PAW files and cutoffs of up to 600 eV on a coarser mesh, changes it by +0.14 eV. The numerical error is about ±0.05 eV, mostly from the basis.", "Spin–orbit coupling narrows r²SCAN's gap by 0.21 eV, and with its effect on each edge G₀W₀ would give about 1.78 eV."], "on_the_method": {"caveats": ["The numerical error is about ±0.05 eV, mostly from the basis."], "uncertainty_of_the_calculation": {"band gap": "0.05 eV"}}}, "run_times": {"this_calculation": ["G₀W₀@r²SCAN quasiparticle energies with their ground state, 6 runs (2 atoms): from 2 s (2×2×2 k-mesh, 142 bands, 100 eV screening cutoff) to 3.9 min (2×2×2 k-mesh, 1,965 bands, 600 eV screening cutoff) on 4 vCPUs (Intel Xeon), summing to 8.9 min.", "r²SCAN+rVV10 single point with band energies, 2 runs (2 atoms, 6×6×6 k-mesh): 2 s (bands at 10 k-points) and 2 s (bands at 1 k-point) on 4 vCPUs (Intel Xeon).", "r²SCAN single point, 2 runs (2 atoms): 1 s (6×6×6 k-mesh) and 1 s (9×9×9 k-mesh) on 4 vCPUs (Intel Xeon).", "r²SCAN single point with band energies, 3 runs (2 atoms, 6×6×6 k-mesh): from 1 s (bands at 1 k-point) to 2 s (bands at 19 k-points) on 4 vCPUs (Intel Xeon), summing to 5 s.", "r²SCAN+SOC single point with band energies (2 atoms, 6×6×6 k-mesh, with a search for the band edges over many further k-points): 7 s on 4 vCPUs (Intel Xeon).", "Together these used 37 vCPU-minutes."]}}